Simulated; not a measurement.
{"formula": "Hf3Ti2In4", "space_group": "C2/m", "property": "plasma frequency and Fermi velocity", "method": {"name": "r²SCAN", "program": "The DFT code and BoltzTraP2 26.3.1", "known_error": "In our tests on 28 metals, its plasma frequencies missed the measured ones by 13% in the median and were mostly too high, most of all in the magnets Fe and FeSn, at 1.7 and 2.6 times the measured."}, "notes": ["BoltzTraP2 interpolated the bands from 7346 irreducible k-points. The sums over the Fermi surface are at 300 K, without spin–orbit coupling, averaged over magnetic domains. The plasma frequency is Drude's, unscreened. All electrons are taken to have one mean free path λ, which isn't calculated. Correlations that make electrons heavier are left out.", "These are the figures of the magnetic order that is given, and can change much with that order.", "The remaining notes are on the crystal's structure and ground state.", "r²SCAN can give a metal moments that are too large, or that the real one lacks, and can choose the wrong order."], "structure": {"cell": {"a": 9.846, "b": 4.075, "c": 9.755, "beta": 108.2}, "sites": [["Hf", "2a", 0, 0, 0], ["Hf", "4i", 0.3313, 0, 0.4364], ["Ti", "4i", 0.336, 0, 0.7819], ["In", "4i", 0.0045, 0, 0.3275], ["In", "4i", 0.3328, 0, 0.11]], "relaxed_in": "r²SCAN", "starting_structure": "a calculated one from the Alexandria database"}, "values": {"plasma_frequency_eV": 1.85, "rms_fermi_velocity_1e5_m_per_s": 2.34, "resistivity_times_mean_free_path_1e-16_ohm_m2": 36.8, "lowest_plasma_frequency_eV": 1.68, "highest_plasma_frequency_eV": 2.07, "resistivity_times_mean_free_path_along_best_axis_1e-16_ohm_m2": 31.3, "resistivity_times_mean_free_path_along_worst_axis_1e-16_ohm_m2": 46.5}, "ground_state": {"method": "r²SCAN", "program": "dft", "energy_above_hull_meV_per_atom": 37, "magnetic_order": "antiferromagnetic"}, "notes_on_the_results": {"notes": ["The plasma frequency is 2.07 eV along b, 1.78 at 3° from c and 1.68 at 3° from the normal to the bc plane, with a root mean square of 1.85. On their own k-mesh, these sums have 0.49 states per eV and atom at the Fermi level.", "The resistivity times λ is 31.3 × 10⁻¹⁶ Ω m² along b, 35.7 at 7° from c and 46.5 at 7° from the normal to the bc plane, with a harmonic mean of 36.8."]}, "run_times": {"this_property": ["r²SCAN single point with band energies, 23 runs (18 atoms, 288 k-points, spin-polarised): from 2.4 min to 13 min (both of those: bands at 668 k-points) on 16 vCPUs, summing to 2.4 h.", "BoltzTraP2, band interpolation and Boltzmann transport, 4 runs (18 atoms): from 3 s (20 bands, 100 irreducible k-points) to 37 s (20 bands, 2,451 irreducible k-points) on 4 vCPUs (AMD EPYC), summing to 50 s.", "BoltzTraP2, band interpolation and Boltzmann transport (18 atoms, 20 bands, 7,346 irreducible k-points): 1.9 min on 32 vCPUs (Intel Xeon).", "Together these used 40 vCPU-hours."]}}